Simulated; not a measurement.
{"formula": "Ni6PdAl", "space_group": "P4/mmm", "property": "plasma frequency and Fermi velocity", "method": {"name": "r²SCAN", "program": "The DFT code and BoltzTraP2 26.3.1", "known_error": "In our tests on 28 metals, its plasma frequencies missed the measured ones by 13% in the median and were mostly too high, most of all in the magnets Fe and FeSn, at 1.7 and 2.6 times the measured."}, "notes": ["BoltzTraP2 interpolated the bands from 500 irreducible k-points. The sums over the Fermi surface are at 300 K, without spin–orbit coupling. The plasma frequency is Drude's, unscreened. All electrons are taken to have one mean free path λ, which isn't calculated. Correlations that make electrons heavier are left out.", "These are the figures of the magnetic order that is given, and can change much with that order.", "The remaining notes are on the crystal's structure and ground state.", "r²SCAN can give a metal moments that are too large, or that the real one lacks, and can choose the wrong order."], "values": {"plasma_frequency_eV": 5.27, "rms_fermi_velocity_1e5_m_per_s": 3.57, "resistivity_times_mean_free_path_1e-16_ohm_m2": 8.43, "lowest_plasma_frequency_eV": 5.05, "highest_plasma_frequency_eV": 5.38, "resistivity_times_mean_free_path_along_best_axis_1e-16_ohm_m2": 7.66, "resistivity_times_mean_free_path_along_worst_axis_1e-16_ohm_m2": 10.6, "spin_polarisation_of_current_percent": 52}, "structure": {"cell": {"a": 3.574, "c": 7.112}, "sites": [["Ni", "1a", 0, 0, 0], ["Ni", "1b", 0, 0, 0.5], ["Ni", "4i", 0, 0.5, 0.2574], ["Pd", "1c", 0.5, 0.5, 0], ["Al", "1d", 0.5, 0.5, 0.5]], "relaxed_in": "r²SCAN", "starting_structure": "a calculated one from the Materials Project"}, "ground_state": {"method": "r²SCAN", "program": "dft", "energy_above_hull_meV_per_atom": 96, "magnetic_order": "ferromagnetic"}, "notes_on_the_results": {"notes": ["The plasma frequency is 5.38 eV in the ab plane and 5.05 along c, with a root mean square of 5.27.", "The resistivity times λ is 7.66 × 10⁻¹⁶ Ω m² in the ab plane and 10.6 along c, with a harmonic mean of 8.43.", "The mean plasma frequency is 4.60 eV for the majority spin and 2.58 eV for the minority spin, which add in squares. In these sums the two spins have 0.18 and 0.76 states per eV and atom, with root-mean-square velocities of 7.07 and 1.95 × 10⁵ m/s. With one relaxation time, the current's spin polarisation is 52%, in favour of the majority spin."]}, "run_times": {"this_property": ["r²SCAN single point with band energies, 5 runs (8 atoms, 968 k-points, spin-polarised): from 11 s (bands at 90 k-points) to 25 s (bands at 320 k-points) on 16 vCPUs (AMD EPYC), summing to 98 s.", "BoltzTraP2, band interpolation and Boltzmann transport, 3 runs (8 atoms): from 28 s (18 bands, 500 irreducible k-points) to 37 s (18 bands, 216 irreducible k-points) on 4 vCPUs (AMD EPYC), summing to 97 s.", "Together these used 33 vCPU-minutes."]}}